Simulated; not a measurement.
{"step": "MoF6* → MoF5* + F*", "covered_by": "Cl*, 8 in the cell, or 6.5 a nm²", "face": "tetragonal MoSi₂(112)", "about": "Part of a network of reactions for the thermal atomic layer deposition of MoSi2 on itself. The slab was cut from the crystal at rev-vdW-DF2's lattice (a = 3.215, c = 7.867 Å), and is 8.3 Å thick, with its lowest 57% of atoms held and Si outermost. In rev-vdW-DF2 it had the lowest surface energy of 19 endings of 9 low-index faces that aren't polar, each in its smallest cell, at chemical potentials midway between those of the film's equilibria with its two neighbouring solids. In rev-vdW-DF2's tests of this slab with Cl, CO and an adatom, a finer k-mesh than the energies' moved an energy of adsorption by up to 0.02 eV (1.8%), a wider cell (where the site was the same) by 0.03 eV (2.3%), and more held layers by 0.09 eV (7.4%), where the percentages are of those energies' mean size. Its outer atoms shift off their symmetric places, in patterns that lie within 0.02 eV a cell of one another. The film is taken to be this form of the crystal, though it may grow in another, or be amorphous.", "method": "Plane-wave PAW DFT in our DFT code. rev-vdW-DF2 made the structures and vibrations, from starts that learned potentials proposed, and r²SCAN+rVV10, optB88-vdW and RPBE are single points on those structures. optB88-vdW is close kin to rev-vdW-DF2, so their agreement shows little. RPBE has no dispersion, so it binds large fragments too weakly, to the slab and to each other. A star marks what is adsorbed. Energies are electronic, with no zero-point energy unless they say so. PET-MAD ran with D3 dispersion. The slab is Mo24Si60, with its lowest 48 atoms held, in a cell of 1.24 nm² by 27.5 Å, with a dipole correction. Its k-mesh is 2×2 shifted for structures and 3×3 for energies, which are extrapolated from a Gaussian smearing of 0.2 eV. Each energy had a search for lower electronic states. rev-vdW-DF2's also tested for a magnet, and the other methods have spin only where it found one. In a bond or a structure the slab's atoms are marked (s) and the layer's (l), and z is from the slab's highest atom under the layer alone. Atoms count as bonded within 1.22 times the sum of their covalent radii plus 0.1 Å, and hollows of different stacking aren't told apart. Wavenumbers are with the slab held still, so by the reduced mass the stretch of a bond to one of its atoms is too low, by up to about half where that atom is much the lighter. The layer is held still too, so the stretch of a heavy atom's bond to one of its light atoms can be several times too low. The layer's copies are spectators, and whatever the equation names is added to them. Every structure has that same count, which stay whole on the slab but are arranged anew, and its energy is taken against the layer alone, as its own search arranged it, which needn't be the lowest way. What is added can squeeze the spectators into the rest of a small cell, which can cost more than on a wide face at this coverage. Only a metal atom that is added, bare or in a complex, may bond to spectators, and not if one of its ligands is their like. Any other bond to one counts as another species, and so as another step. Whether such a layer would form, or last at a process's temperature, isn't tested here. Each reactant and product is at its lowest found, in a cell of its own with the whole layer. But MoF6* was sought by landing the free molecule, so a lower form may lie behind a barrier. A path may pass through such a form, and the values still count from the given one.", "the_layer_alone_in_rev-vdW-DF2": {"copies_by_their_bonds": {"Cl to 1 Si": 6, "Cl to 1 Mo and 1 Si": 2}, "it_rebuilds_the_face": "It moves atoms of the slab by up to about 1.4 Å."}, "search": "The learned potential PET-MAD began 18 scans and 40 guesses with the bonds half made, tried tops in 64 further arrangements of the spectators, and refined the lowest. DFT tried 3 of its lowest paths, and a lower one may exist. Moves between sites, of the spectators too, are taken to be faster than the step.", "known_errors": ["Against 15 barriers of small molecules on Ru, Rh, Ir and NiAl, derived from measurements (three are those of functionals that match molecular beams, one of them RPBE), the mean absolute error was 0.41 eV (46% of the mean size) in rev-vdW-DF2, 0.50 (55%) in r²SCAN+rVV10, 0.35 (39%) in optB88-vdW and 0.16 (18%) in RPBE. On average rev-vdW-DF2 put the 7 from the gas 0.56 eV (77%) too low, the 5 splittings on the surface 0.29 eV (31%) too low and the 3 recombinations 0.28 eV (22%) too high. In rev-vdW-DF2, 29 differences between them of over 0.2 eV (0.87 on average) were 58% off, and 86% had the right sign. So rev-vdW-DF2 missed our pass mark (0.2 eV and 25%, with differences under 50% off and 85% right in sign). RPBE met it. Trends between faces are barely tested. No measured case had a halogen, a precursor or a large ligand, or was on Mo or a silicide.", "In all 26 whole reactions that were checked against tabulated enthalpies (of metal halides, carbonyls and RuO₄), all four methods put the way from the gaseous precursor to the film too far uphill, by a mean 1.6 to 1.9 eV a molecule (47% to 57% of the mean size). Their spread doesn't show this error, and how it's shared among the steps is unknown.", "That check is of clean faces. Among spectators only two values were checked, water's binding among O on Ru and CO's barrier to burning among O on Rh (with 0.44 of a layer, against the measured 0.5), and the mean absolute error was 0.18 eV (20% of the mean size) in rev-vdW-DF2, 0.33 (37%) in r²SCAN+rVV10, 0.18 (21%) in optB88-vdW and 0.27 (30%) in RPBE. These are too few for a pass.", "A lower arrangement may exist. A fragment that is no step's reactant has seldom had such a start.", "Of 161 random states and tops on covered faces, a search twice as long from another seed found one lower by over 0.1 eV for 29 (18%), by 1.12 eV at most, and only a higher one for 25. It found one for 1 of the 2 that had none.", "In 14 random cases with no spin in the narrower cells, VASP's r²SCAN+rVV10 gave the saddles' heights over their two ends within 0.008 eV of this program's on average (1.0% of their mean size), and 0.04 eV at worst."], "outcome": "The top is a saddle that was converged on DFT's forces, with a negative curvature along its mode. DFT relaxations from its two sides gave the structures before and after it. Those could stop at 0.05 eV/Å, so either may be a shelf and no true minimum.", "top_above_the_reactants_eV": {"covered": {"rev-vdW-DF2": 0.2, "r²SCAN+rVV10": 0.21, "optB88-vdW": 0.2, "RPBE": 0.13, "range": "0.08 eV, 43% of their mean size (0.01 eV without RPBE)"}, "clean": {"r²SCAN+rVV10": 0.43, "optB88-vdW": 0.35, "RPBE": 0.4}}, "top_above_the_free_molecule_eV": {"covered": {"rev-vdW-DF2": -0.77, "r²SCAN+rVV10": -1.25, "optB88-vdW": -0.98, "RPBE": 0.28, "range": "1.53 eV, 187% of their mean size (0.48 eV without RPBE)", "signs": "differ, but only by RPBE's"}, "clean": {"r²SCAN+rVV10": -2.73, "optB88-vdW": -2.34, "RPBE": -1.52}}, "rise_of_the_top_from_the_clean_face_eV": {"r²SCAN+rVV10": 1.48, "RPBE": 1.81, "signs": "agree"}, "rates": {"about": "By transition-state theory, at kT/h over the highest in free energy of the top and the two sides, with no tunnelling, diffusion or count of equivalent paths. Where two fragments meet, a constant is per site, and is to be multiplied by both coverages. The adsorbate's atoms vibrate harmonically on a rigid slab, with imaginary modes and those under 50 cm⁻¹ raised to that, which understates the entropy of what is loosely bound. They leave out the layer's own vibrations and the entropy of its arrangements. The products apart have no energy here, so no rise to them is counted.", "°C": [200, 300, 400], "forward": {"rev-vdW-DF2_zero_point_change_to_the_top_eV": 0.0, "rev-vdW-DF2_prefactor_over_the_top_at_300_°C_per_s": "1.7e+12", "log10_rate_constant_per_s": {"rev-vdW-DF2": [10.1, 10.5, 10.8], "r²SCAN+rVV10": [10.0, 10.4, 10.7], "optB88-vdW": [10.1, 10.5, 10.7], "RPBE": [10.9, 11.1, 11.3], "range": [0.9, 0.7, 0.6], "range_without_RPBE": [0.1, 0.1, 0.1]}}, "from_the_gas": {"about": "Of an ideal gas that is trapped at every collision, and then either leaves or takes this step, on 15 sites a nm². It assumes a free way to where the path begins, which may be a ready hole in the layer, so the real chance may be orders of magnitude lower.", "collisions_per_site_and_s_at_10_Pa": [5600.0, 5100.0, 4700.0], "log10_chance_per_collision_if_the_way_in_is_free": {"rev-vdW-DF2": [0.0, 0.0, 0.0], "r²SCAN+rVV10": [0.0, 0.0, 0.0], "optB88-vdW": [0.0, 0.0, 0.0], "RPBE": [-6.5, -5.8, -5.3], "range": [6.5, 5.8, 5.3], "range_without_RPBE": [0.0, 0.0, 0.0]}}}, "in_rev-vdW-DF2": {"apart": {"MoF6*": "F to 1 Si", "MoF5*": "F to 1 Si; Mo to a spectator's Cl"}, "along_the_path": {"before": {"eV_against_the_top_on_the_structures_mesh": -0.2, "parting_Mo1–F2_Å": 2.23, "bonded": "F to 1 Si"}, "top": {"eV_against_the_top_on_the_structures_mesh": 0.0, "parting_Mo1–F2_Å": 2.91, "bonded": "F to 1 Si"}, "after": {"eV_against_the_top_on_the_structures_mesh": -0.33, "parting_Mo1–F2_Å": 3.44, "bonded": "F to 1 Si (×2); Mo to a spectator's Cl"}}, "at_the_top": {"bonds_to_the_slab_Å": {"F2–Si(s)": [1.64]}, "own_bonds_Å": {"Mo1–F3": 1.84, "Mo1–F4": 1.88, "Mo1–F5": 1.94, "Mo1–F6": 1.83, "Mo1–F7": 1.83}, "bader_charge_e": -1.05, "bader_charges_e": {"Mo1": 2.69, "F2": -0.86, "F3": -0.58, "F4": -0.58, "F5": -0.66, "F6": -0.53, "F7": -0.52}, "work_function_eV": {"the_layer_alone": 5.66, "with_it": 5.93}, "moment_of_the_cell_μB": 1.11, "wavenumbers_cm-1": "40i 12 33 60 67 112 129 151 153 175 205 212 220 230 261 511 588 616 648 653 707", "to_the_nearest_spectators_Å": ["F5–Cl(l) 3.15", "F5–Cl(l) 3.16", "Mo1–Cl(l) 3.25"], "structure_Å": "Mo1 0.00 0.00 2.76; F2 -1.55 1.60 0.90; F3 0.96 0.83 1.43; F4 0.90 1.09 4.01; F5 -0.85 -1.07 1.40; F6 0.36 -1.48 3.77; F7 -1.63 0.54 3.40; Si(s) -1.31 1.47 -0.71; Cl(l) -3.84 -0.85 0.42; Cl(l) -0.79 -4.04 0.32; Cl(l) 2.17 -1.99 1.40"}}, "notes": ["MoF5* is bound differently on the clean face (Mo to 1 Mo and 2 Si; F to 1 Si (×3)), so the two faces' values are of unlike states.", "On the clean face, the saddle's mode hardly changes the reacting Mo–F distance, so it's mainly another motion, such as a turn, a slide or an approach to the slab.", "In RPBE the reactant lies above the free molecule at this structure, so barriers and rates from that state mean little there."], "doubts": ["The barrier to getting through the layer from the gas has no estimate here, and may be what limits this step.", "Some of these results are doubtful; see the notes after them."], "notes_on_the_results": {"doubts": ["In MoF6* on the clean face one Mo–F bond is 2.40 Å, against another's 1.86, so that ligand has nearly left."]}, "run_times": ["a search for a fragment's layers with the learned potential PET-MAD (102 atoms): 1,778 s on 16 vCPUs (AMD EPYC).", "anneals by molecular dynamics, and relaxations with a learned potential, and not DFT (92 atoms): 120 s on one shared H100.", "relaxations with a learned potential, and not DFT (92 atoms): 1 s on one shared H100.", "rev-vdW-DF2 relaxation of a slab in our DFT code, 5 runs (92 atoms): 47 to 115 s each on 16 vCPUs (AMD EPYC, Intel Xeon).", "rev-vdW-DF2 single point on a slab in our DFT code, with a search for lower electronic states, 4 runs (92 to 99 atoms): 52 to 836 s each on 16 vCPUs (AMD EPYC, Intel Xeon).", "a search for a fragment's poses with the learned potential PET-MAD (91 atoms): 348 s on 16 vCPUs (AMD EPYC).", "a search for a step's saddles with the learned potential PET-MAD, 2 runs (91 to 99 atoms): 1,068 to 1,866 s each on 16 vCPUs (AMD EPYC).", "a search for a fragment's poses among spectators with the learned potential PET-MAD (99 atoms): 555 s on 16 vCPUs (AMD EPYC).", "rev-vdW-DF2 search for a saddle and its ends in our DFT code, with the learned potential PET-MAD choosing the steps (99 atoms): 1,970 s on 16 vCPUs (Intel Xeon).", "r²SCAN+rVV10 single point on a slab in our DFT code, with a search for lower electronic states, 2 runs (92 to 99 atoms): 500 to 719 s each on 16 vCPUs (Intel Xeon).", "optB88-vdW single point on a slab in our DFT code, with a search for lower electronic states, 2 runs (92 to 99 atoms): 88 to 304 s each on 16 vCPUs (AMD EPYC).", "RPBE single point on a slab in our DFT code, with a search for lower electronic states, 2 runs (92 to 99 atoms): 59 to 534 s each on 16 vCPUs (Intel Xeon).", "rev-vdW-DF2 force constants of an adsorbate by finite differences in our DFT code, 2 runs (99 atoms): 493 to 1,226 s each on 16 vCPUs (AMD EPYC, Intel Xeon)."]}